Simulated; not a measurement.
{"material": "ScB₁₂ on InAs(001)", "family": "metallic compounds on III–V and II–VI semiconductors", "design": {"semiconductor": "InAs", "face": "(001)", "contact": "ScB12"}, "name": "ScB₁₂ on InAs(001)", "semiconductor": "InAs", "semiconductor_face": "(001)", "contact": "ScB12", "contact_structure": "relaxed from COD 1511397", "contact_space_group": "Fm-3m", "spin": "none, so any magnetic order is left out", "terminating_element": null, "segregated_element": null, "method": "Periodic cells of alternating semiconductor and contact, each with two interfaces and its own orientation of the contact, which takes the strain. The learned potential PET-MAD chose each cell's endings and arrangement. Our DFT code then relaxed all but the semiconductor's middle in r²SCAN (PAW, 480 eV). A barrier joins r²SCAN's Fermi level to the bulk's HSE06 band edges through the electrostatic potential in that middle, with spin–orbit coupling in the valence edge. It and the interface energy are means of the cell's two interfaces. The interface energy is against the bulk semiconductor and the strained contact, whose strain energy is the learned potential's, at the chemical potentials given, which are in the middle of any range that is left free, and against the pure element for any added atoms. That with no reservoir has each cell at the potentials that favour it least, of those that the two crystals allow. A relaxation has settled once its forces are under 0.12 eV/Å and the next step promises under 0.03 eV, or once they are under 0.35 eV/Å and two steps have gained under 0.03 eV.", "check_against_measurements": {"summary": "This method failed its comparison with measurements on such contacts. Against 47 published barriers of cleanly laid contacts on III–V crystals, nearly all pure metals and two on an antimony-covered face, it was 0.30 eV off (root mean square), and 0.19 eV too low on average. The difference between two contacts on one crystal was 0.22 eV off, which is worse than the 0.17 eV of predicting none, though the difference between two semiconductors under one metal did beat that. These compounds, the ordered alloys and interface energies are unchecked. So these values are this method's, and aren't known to be a real contact's.", "properties": {}}, "notes": ["arsenic's chemical potential is against its layers as r²SCAN relaxed them, which lie much further apart than in grey arsenic", "every interface is clean and at 0 K; the search lets the outer 3 to 4 Å of each crystal mix, which for a reactive metal can take up most or all of the contact, as that may be only 11 Å thick", "the search is short and can miss the lowest arrangement, and the barriers have no image lowering or band bending", "the k-mesh is shifted to leave out the zone's centre, so states at a band's very edge aren't sampled; a negative barrier means that the Fermi level lies in the band, and its size is rough", "VASP supplied the band edges' small steps from the k-mesh to the true extrema, and the spin–orbit shift"], "caution": "Some of these results are doubtful; see the notes after them.", "electron_barrier_eV": -0.71, "hole_barrier_eV": 0.96, "hse06_band_gap_eV": 0.25, "interface_energy_J_per_m2": 1.57, "interface_energy_with_no_reservoir_J_per_m2": 2.34, "values_are": "means over the cells", "cells_without_a_result": 0, "barrier_standard_error_eV": 0.1, "barrier_standard_error_is": "from the 0.14 eV by which such a contact's cells usually scatter", "chemical_potentials_against_the_elements_eV": {"In": -0.39, "As": -0.39, "Sc": -1.49, "B": -0.12}, "cells": [{"contact_face": "(111)", "contact_strains_percent": [-0.9, -4.7], "area_angstrom2": 111.9, "formula": "As56B192In48Sc21", "electron_barrier_eV": -0.71, "hole_barrier_eV": 0.96, "interface_energy_J_per_m2": 1.5, "rough_electron_barriers_at_the_semiconductors_upper_and_lower_faces_from_the_field_in_its_middle_eV": [-0.82, -0.6], "k_mesh": [4, 2, 1], "largest_force_eV_per_angstrom": 0.08, "relaxation_settled": true, "thickest_mixed_layer_angstrom": 2.0, "contact_atoms": 213, "contact_atoms_over_3.6_angstrom_from_the_semiconductors": 131, "structure_from_the_learned_potential": {"lattice_angstrom": [[-8.638, 0.0, 0.0], [-4.319, -12.957, 0.0], [-0.963, -6.496, 40.794]], "species": ["B", "B", "B", "B", "B", "B", "B", "B", "B", "B", "B", "B", "B", "B", "B", "B", "B", "B", "B", "B", "B", "B", "B", "B", "B", "B", "B", "B", "B", "B", "B", "B", "B", "B", "B", "B", "B", "B", "B", "B", "B", "B", "B", "B", "Sc", "Sc", "Sc", "Sc", "Sc", "As", "As", "As", "As", "As", "As", "As", "In", "In", "In", "In", "In", "In", "As", "As", "As", "As", "As", "As", "In", "In", "In", "In", "In", "In", "As", "As", "As", "As", "As", "As", "In", "In", "In", "In", "In", "In", "As", "As", "As", "As", "As", "As", "In", "In", "In", "In", "In", "In", "As", "As", "As", "As", "As", "As", "In", "In", "In", "In", "In", "In", "As", "As", "As", "As", "As", "As", "In", "In", "In", "In", "In", "In", "As", "As", "As", "As", "As", "As", "In", "In", "In", "In", "In", "In", "As", "As", "As", "As", "As", "As", "In", "In", "In", "In", "In", "In", "Sc", "As", "As", "As", "As", "As", "As", "As", "B", "B", "B", "B", "B", "B", "B", "B", "B", "B", "B", "B", "B", "Sc", "Sc", "Sc", "Sc", "Sc", "B", "B", "B", "B", "B", "B", "B", "B", "B", "B", "B", "B", "B", "B", "B", "B", "B", "B", "B", "B", "B", "B", "B", "B", "B", "B", "B", "B", "B", "B", "B", "B", "B", "B", "B", "B", "B", "B", "B", "B", "B", "B", "B", "B", "B", "B", "B", "B", "B", "B", "B", "B", "B", "B", "B", "B", "B", "B", "B", "B", "Sc", "Sc", "Sc", "Sc", "Sc", "B", "B", "B", "B", "B", "B", "B", "B", "B", "B", "B", "B", "B", "B", "B", "B", "B", "B", "B", "B", "B", "B", "B", "B", "B", "B", "B", "B", "B", "B", "B", "B", "B", "B", "B", "B", "B", "B", "B", "B", "B", "B", "B", "B", "B", "B", "B", "B", "B", "B", "B", "B", "B", "B", "B", "B", "B", "B", "B", "B", "Sc", "Sc", "Sc", "Sc", "Sc", "B", "B", "B", "B", "B", "B", "B", "B", "B", "B", "B", "B", "B", "B", "B"], "cartesian_positions_angstrom": [[-8.094, -5.231, -16.548], [-6.718, -6.132, -16.545], [-7.984, -10.473, -16.236], [-3.787, -2.732, -16.533], [-9.565, -7.789, -16.413], [-0.934, -2.58, -16.402], [-5.246, -5.266, -16.569], [-8.004, -0.066, -16.444], [-3.752, -7.891, -16.397], [-6.691, -2.691, -16.646], [-10.964, -8.743, -16.512], [-5.25, -3.626, -16.54], [-0.903, -0.895, -16.378], [-6.649, -0.98, -16.465], [-2.358, -3.55, -16.518], [-5.183, -0.122, -16.526], [-2.377, -5.27, -16.438], [-6.544, -11.302, -16.133], [-5.116, -10.399, -16.402], [-8.128, -3.492, -16.566], [-9.409, -11.408, -16.485], [-3.773, -6.153, -16.497], [-9.545, -6.124, -16.43], [-3.747, -1.002, -16.518], [-2.397, -0.081, -16.46], [-5.244, -8.722, -16.436], [-12.28, -11.283, -16.177], [-10.776, -10.446, -16.117], [-6.77, -7.876, -16.405], [-8.178, -8.766, -16.524], [-9.781, -8.99, -15.288], [-9.244, -10.517, -14.999], [-0.217, -0.145, -14.931], [-6.282, -1.996, -15.079], [-4.744, -2.872, -15.052], [-4.798, -7.74, -14.944], [-6.332, -6.869, -15.02], [-4.768, -5.978, -15.048], [-6.116, -12.584, -14.968], [-9.006, -3.457, -14.981], [-8.988, -5.243, -14.969], [-4.781, -1.102, -15.038], [-1.962, -4.38, -14.959], [-4.93, -11.337, -14.914], [-6.64, -4.407, -14.73], [-2.384, -1.869, -14.614], [-10.883, -12.436, -14.551], [-2.324, -6.914, -14.601], [-6.731, -9.379, -14.494], [-7.963, -1.964, -13.736], [-3.834, -4.39, -13.697], [-7.921, -6.613, -13.63], [-8.753, -11.063, -13.071], [-4.3, -8.174, -13.022], [-4.268, -0.588, -13.113], [-4.428, -10.638, -12.993], [-10.65, -6.389, -11.69], [-1.982, -2.256, -11.696], [-6.191, -2.089, -11.574], [-6.233, -6.532, -11.529], [-6.448, -10.867, -11.214], [-10.771, -10.752, -11.258], [-6.328, -4.305, -10.064], [-2.094, -4.322, -9.979], [-2.239, -0.162, -9.949], [-10.84, -8.51, -9.955], [-6.584, -8.607, -9.893], [-6.583, -0.046, -9.915], [-8.572, -4.32, -8.472], [-4.216, -4.32, -8.404], [-4.353, -8.639, -8.391], [-4.382, -0.017, -8.378], [-4.429, -12.973, -8.352], [-8.743, -8.634, -8.334], [-8.625, -6.449, -6.896], [-8.626, -2.192, -6.898], [-4.32, -6.479, -6.895], [-4.321, -2.172, -6.885], [-8.645, -10.814, -6.883], [-4.327, -10.796, -6.89], [-6.478, -10.797, -5.344], [-6.478, -6.478, -5.344], [-10.797, -10.797, -5.344], [-2.16, -6.478, -5.344], [-2.16, -2.16, -5.344], [-6.478, -2.16, -5.344], [-6.478, -8.638, -3.818], [-6.478, -4.319, -3.818], [-10.797, -8.638, -3.818], [-2.16, -4.319, -3.818], [-2.16, 0.0, -3.818], [-6.478, 0.0, -3.818], [0.0, 0.0, -2.29], [-4.319, -8.638, -2.29], [-4.319, 0.0, -2.29], [-8.638, -8.638, -2.29], [-8.638, -4.319, -2.29], [-4.319, -4.319, -2.29], [-4.319, -10.797, -0.764], [-4.319, -6.478, -0.764], [-8.638, -10.797, -0.764], [-8.638, -6.478, -0.764], [-8.638, -2.16, -0.764], [-4.319, -2.16, -0.764], [-6.478, -2.16, 0.764], [-10.797, -10.797, 0.764], [-2.16, -2.16, 0.764], [-6.478, -10.797, 0.764], [-6.478, -6.478, 0.764], [-10.797, -6.478, 0.764], [-6.478, 0.0, 2.29], [-10.797, -8.638, 2.29], [-2.16, 0.0, 2.29], [-6.478, -8.638, 2.29], [-6.478, -4.319, 2.29], [-2.16, -4.319, 2.29], [-4.319, -4.319, 3.818], [-4.319, 0.0, 3.818], [-8.638, -4.319, 3.818], [0.0, 0.0, 3.818], [-4.319, -8.638, 3.818], [-8.638, -8.638, 3.818], [-4.319, -2.16, 5.344], [-8.638, -10.797, 5.344], [-8.638, -2.16, 5.344], [-4.319, -10.797, 5.344], [-4.319, -6.478, 5.344], [-8.638, -6.478, 5.344], [-2.156, -6.258, 6.767], [-2.132, -2.139, 6.917], [-6.47, -6.486, 6.895], [-6.512, -2.224, 6.867], [-10.821, -10.901, 6.786], [-6.458, -10.859, 6.84], [-10.743, -8.572, 8.01], [-11.025, -12.978, 8.378], [-6.501, -4.344, 8.485], [-2.149, -4.297, 8.519], [-6.364, -8.755, 8.482], [-6.366, -12.892, 8.575], [-4.474, 0.017, 9.644], [-8.783, -8.886, 9.62], [-3.993, -8.134, 9.682], [-4.346, -4.063, 10.032], [-8.64, -4.699, 10.087], [-12.782, -12.863, 10.444], [-6.241, -10.828, 10.665], [-8.789, -10.915, 11.316], [-8.539, -2.32, 11.482], [-8.523, -7.198, 11.518], [-4.468, -6.31, 11.488], [-4.23, -1.778, 11.532], [-3.911, -9.935, 11.565], [-10.082, -4.748, 12.571], [-5.693, -12.723, 12.714], [-7.116, -8.114, 12.807], [-2.787, -0.806, 12.809], [-2.924, -6.159, 12.82], [-5.596, -9.187, 12.808], [-7.142, -2.982, 12.851], [-10.081, -6.96, 12.868], [-1.224, -1.516, 12.906], [-5.615, -7.373, 12.906], [-5.65, -2.1, 12.964], [-11.313, -10.762, 12.997], [-5.748, -3.804, 13.209], [-9.668, -10.892, 13.248], [-7.352, -10.963, 13.604], [-7.713, -0.656, 13.764], [-7.508, -5.674, 13.75], [-3.285, -3.043, 13.893], [-3.42, -8.336, 13.809], [-7.996, -8.243, 14.295], [-5.157, -11.884, 14.167], [-3.694, -0.576, 14.26], [-3.672, -5.876, 14.331], [-5.103, -4.866, 14.324], [-5.214, -10.07, 14.27], [-9.652, -7.713, 14.345], [-7.968, -3.116, 14.33], [-3.706, -10.96, 14.24], [-9.218, -9.479, 14.426], [-9.248, -12.332, 14.39], [-5.345, -1.161, 14.358], [-0.858, -2.252, 14.377], [-5.258, -6.605, 14.366], [-9.468, -3.988, 14.367], [-10.528, -12.726, 15.532], [-7.665, -9.328, 15.593], [-6.144, -4.936, 15.783], [-7.692, -12.522, 15.633], [-6.195, -10.084, 15.726], [-7.531, -4.038, 15.752], [-11.912, -11.83, 15.7], [-10.385, -7.416, 15.925], [-10.507, -9.101, 15.591], [-1.869, -2.237, 15.798], [-3.224, -4.851, 15.707], [-4.767, -12.694, 15.765], [-4.695, -2.273, 15.714], [-3.269, -1.34, 15.828], [-8.975, -4.95, 15.731], [-3.189, -6.578, 15.888], [-7.53, -7.622, 15.957], [-6.208, -11.784, 15.6], [-4.629, -7.523, 15.723], [-11.885, -10.061, 15.677], [-8.913, -6.635, 15.596], [-7.52, -2.289, 15.81], [-4.686, -3.967, 15.771], [-4.723, -9.202, 15.744], [-1.815, -4.0, 15.819], [-9.011, -1.409, 15.858], [-6.121, -1.422, 15.918], [-9.176, -10.026, 16.131], [-6.134, -6.704, 15.884], [-9.214, -11.749, 16.071], [-8.511, -4.038, 17.229], [-4.434, -1.447, 17.22], [-4.208, -11.886, 17.223], [-8.26, -9.004, 17.21], [-4.283, -6.706, 17.235], [-1.339, -3.028, 17.253], [-5.736, -0.246, 17.18], [-5.701, -11.055, 17.14], [-9.959, -8.557, 17.178], [-5.719, -5.79, 17.295], [-8.407, -2.287, 17.295], [-8.458, -12.662, 17.272], [-4.181, -10.113, 17.19], [-8.752, -7.325, 17.206], [-4.161, -4.942, 17.206], [-5.972, -8.39, 17.742], [-10.498, -5.658, 17.75], [-6.137, -3.281, 17.686], [-1.779, -0.588, 17.72], [-10.645, -10.906, 17.879], [-7.914, -4.761, 18.696], [-4.015, -2.414, 18.597], [-12.556, -12.742, 18.711], [-7.745, -9.946, 18.604], [-3.831, -7.516, 18.666], [-6.672, -5.971, 18.685], [-2.343, -2.9, 18.61], [-6.595, -0.287, 18.708], [-6.561, -11.221, 18.62], [-10.881, -8.281, 18.58], [-8.361, -6.46, 18.708], [-3.591, -4.111, 18.599], [-7.839, -1.53, 18.741], [-8.22, -11.662, 18.64], [-3.65, -9.263, 18.595], [-6.122, -6.42, 20.303], [-1.938, -4.107, 19.804], [-6.206, -1.505, 19.923], [-6.009, -11.584, 20.286], [-10.481, -9.35, 19.851], [-9.189, -5.064, 19.822], [-4.679, -2.189, 20.189], [-4.631, -12.554, 20.344], [-9.059, -10.264, 19.739], [-4.705, -7.344, 20.229], [-7.517, -7.464, 19.941], [-3.435, -4.85, 20.179], [-7.732, -2.282, 20.362], [-7.327, -12.638, 19.765], [-12.007, -10.086, 20.128], [-7.861, -4.02, 20.344], [-3.147, -1.424, 19.759], [-11.787, -11.788, 19.98], [-7.693, -9.187, 20.148], [-3.216, -6.537, 20.03], [-6.333, -4.7, 19.825], [-1.788, -2.375, 20.165], [-10.356, -12.776, 20.327], [-6.213, -9.929, 19.731], [-10.4, -7.626, 20.225], [-8.994, -6.72, 20.342], [-4.849, -3.865, 19.77], [-9.1, -1.334, 19.996], [-8.854, -11.958, 20.277], [-4.789, -9.046, 19.839], [-7.374, -6.674, 21.482], [-2.652, -3.91, 21.442], [-6.871, -1.298, 21.511], [-7.301, -11.894, 21.378], [-11.249, -9.104, 21.416], [-8.621, -5.438, 21.489], [-4.292, -3.432, 21.401], [-8.539, -0.799, 21.542], [-8.531, -10.674, 21.385], [-4.245, -8.505, 21.448], [-6.974, -4.964, 21.494], [-3.062, -2.176, 21.399], [-11.6, -12.551, 21.532], [-6.864, -10.194, 21.342], [-2.891, -7.395, 21.496], [-4.71, -10.95, 22.373], [-9.12, -8.237, 22.378], [-4.677, -5.827, 22.343], [-9.084, -3.099, 22.437], [-4.769, -0.451, 22.413], [-6.763, -7.566, 22.826], [-2.344, -4.774, 22.941], [-6.46, -2.246, 22.881], [-6.71, -12.644, 22.797], [-10.888, -9.915, 22.877], [-5.178, -8.348, 22.814], [-9.458, -5.552, 22.99], [-5.121, -3.405, 22.929], [-0.928, -0.682, 22.892], [-9.479, -10.852, 22.775], [-6.57, -9.317, 22.769], [-2.346, -6.528, 22.895], [-6.699, -4.036, 22.938], [-2.528, -1.412, 22.868], [-11.02, -11.687, 22.89]]}, "structure_relaxed_in_r2scan": {"lattice_angstrom": [[-8.638, 0.0, 0.0], [-4.319, -12.957, 0.0], [-0.959, -6.511, 40.821]], "species": ["B", "B", "B", "B", "B", "B", "B", "B", "B", "B", "B", "B", "B", "B", "B", "B", "B", "B", "B", "B", "B", "B", "B", "B", "B", "B", "B", "B", "B", "B", "B", "B", "B", "B", "B", "B", "B", "B", "B", "B", "B", "B", "B", "B", "Sc", "Sc", "Sc", "Sc", "Sc", "As", "As", "As", "As", "As", "As", "As", "In", "In", "In", "In", "In", "In", "As", "As", "As", "As", "As", "As", "In", "In", "In", "In", "In", "In", "As", "As", "As", "As", "As", "As", "In", "In", "In", "In", "In", "In", "As", "As", "As", "As", "As", "As", "In", "In", "In", "In", "In", "In", "As", "As", "As", "As", "As", "As", "In", "In", "In", "In", "In", "In", "As", "As", "As", "As", "As", "As", "In", "In", "In", "In", "In", "In", "As", "As", "As", "As", "As", "As", "In", "In", "In", "In", "In", "In", "As", "As", "As", "As", "As", "As", "In", "In", "In", "In", "In", "In", "Sc", "As", "As", "As", "As", "As", "As", "As", "B", "B", "B", "B", "B", "B", "B", "B", "B", "B", "B", "B", "B", "Sc", "Sc", "Sc", "Sc", "Sc", "B", "B", "B", "B", "B", "B", "B", "B", "B", "B", "B", "B", "B", "B", "B", "B", "B", "B", "B", "B", "B", "B", "B", "B", "B", "B", "B", "B", "B", "B", "B", "B", "B", "B", "B", "B", "B", "B", "B", "B", "B", "B", "B", "B", "B", "B", "B", "B", "B", "B", "B", "B", "B", "B", "B", "B", "B", "B", "B", "B", "Sc", "Sc", "Sc", "Sc", "Sc", "B", "B", "B", "B", "B", "B", "B", "B", "B", "B", "B", "B", "B", "B", "B", "B", "B", "B", "B", "B", "B", "B", "B", "B", "B", "B", "B", "B", "B", "B", "B", "B", "B", "B", "B", "B", "B", "B", "B", "B", "B", "B", "B", "B", "B", "B", "B", "B", "B", "B", "B", "B", "B", "B", "B", "B", "B", "B", "B", "B", "Sc", "Sc", "Sc", "Sc", "Sc", "B", "B", "B", "B", "B", "B", "B", "B", "B", "B", "B", "B", "B", "B", "B"], "cartesian_positions_angstrom": [[-8.092, -5.222, -16.556], [-6.726, -6.103, -16.556], [-7.976, -10.451, -16.264], [-3.764, -2.706, -16.514], [-9.547, -7.772, -16.446], [-0.907, -2.568, -16.454], [-5.235, -5.248, -16.588], [-8.012, -0.044, -16.454], [-3.729, -7.879, -16.415], [-6.673, -2.68, -16.639], [-10.945, -8.708, -16.52], [-5.226, -3.618, -16.569], [-0.901, -0.903, -16.419], [-6.662, -0.956, -16.475], [-2.346, -3.525, -16.509], [-5.187, -0.104, -16.524], [-2.376, -5.261, -16.456], [-6.543, -11.29, -16.199], [-5.111, -10.386, -16.431], [-8.093, -3.483, -16.559], [-9.423, -11.402, -16.472], [-3.76, -6.144, -16.496], [-9.538, -6.121, -16.451], [-3.735, -0.974, -16.533], [-2.388, -0.071, -16.497], [-5.232, -8.709, -16.47], [-12.253, -11.242, -16.245], [-10.775, -10.405, -16.191], [-6.746, -7.861, -16.427], [-8.157, -8.742, -16.534], [-9.724, -8.992, -15.352], [-9.211, -10.51, -15.004], [-0.275, -0.182, -14.941], [-6.291, -1.953, -15.078], [-4.769, -2.844, -15.066], [-4.77, -7.718, -14.98], [-6.317, -6.84, -15.043], [-4.765, -5.959, -15.048], [-6.153, -12.535, -14.974], [-9.008, -3.47, -15.011], [-9.022, -5.258, -14.963], [-4.764, -1.078, -15.054], [-1.953, -4.39, -14.951], [-4.88, -11.366, -14.954], [-6.631, -4.389, -14.711], [-2.332, -1.85, -14.633], [-10.921, -12.395, -14.561], [-2.315, -6.876, -14.616], [-6.719, -9.382, -14.495], [-8.024, -1.92, -13.776], [-3.826, -4.388, -13.755], [-7.93, -6.636, -13.663], [-8.771, -11.045, -13.057], [-4.302, -8.19, -13.053], [-4.221, -0.556, -13.135], [-4.445, -10.672, -13.01], [-10.662, -6.355, -11.677], [-1.96, -2.286, -11.684], [-6.15, -2.072, -11.643], [-6.224, -6.582, -11.545], [-6.498, -10.905, -11.27], [-10.795, -10.746, -11.285], [-6.348, -4.32, -10.071], [-2.082, -4.32, -9.92], [-2.212, -0.172, -9.929], [-10.851, -8.509, -9.948], [-6.578, -8.654, -9.893], [-6.568, -0.04, -9.919], [-8.528, -4.34, -8.467], [-4.254, -4.325, -8.424], [-4.362, -8.646, -8.393], [-4.374, -0.018, -8.394], [-4.394, -12.974, -8.359], [-8.736, -8.65, -8.352], [-8.631, -6.47, -6.87], [-8.627, -2.198, -6.875], [-4.323, -6.479, -6.872], [-4.325, -2.176, -6.868], [-8.647, -10.82, -6.862], [-4.328, -10.8, -6.864], [-6.478, -10.797, -5.344], [-6.478, -6.478, -5.344], [-10.797, -10.797, -5.344], [-2.16, -6.478, -5.344], [-2.16, -2.16, -5.344], [-6.478, -2.16, -5.344], [-6.478, -8.638, -3.818], [-6.478, -4.319, -3.818], [-10.797, -8.638, -3.818], [-2.16, -4.319, -3.818], [-2.16, 0.0, -3.818], [-6.478, 0.0, -3.818], [0.0, 0.0, -2.29], [-4.319, -8.638, -2.29], [-4.319, 0.0, -2.29], [-8.638, -8.638, -2.29], [-8.638, -4.319, -2.29], [-4.319, -4.319, -2.29], [-4.319, -10.797, -0.764], [-4.319, -6.478, -0.764], [-8.638, -10.797, -0.764], [-8.638, -6.478, -0.764], [-8.638, -2.16, -0.764], [-4.319, -2.16, -0.764], [-6.478, -2.16, 0.764], [-10.797, -10.797, 0.764], [-2.16, -2.16, 0.764], [-6.478, -10.797, 0.764], [-6.478, -6.478, 0.764], [-10.797, -6.478, 0.764], [-6.478, 0.0, 2.29], [-10.797, -8.638, 2.29], [-2.16, 0.0, 2.29], [-6.478, -8.638, 2.29], [-6.478, -4.319, 2.29], [-2.16, -4.319, 2.29], [-4.319, -4.319, 3.818], [-4.319, 0.0, 3.818], [-8.638, -4.319, 3.818], [0.0, 0.0, 3.818], [-4.319, -8.638, 3.818], [-8.638, -8.638, 3.818], [-4.319, -2.16, 5.344], [-8.638, -10.797, 5.344], [-8.638, -2.16, 5.344], [-4.319, -10.797, 5.344], [-4.319, -6.478, 5.344], [-8.638, -6.478, 5.344], [-2.156, -6.273, 6.799], [-2.13, -2.156, 6.94], [-6.47, -6.465, 6.912], [-6.514, -2.197, 6.894], [-10.821, -10.931, 6.802], [-6.457, -10.872, 6.853], [-10.777, -8.599, 8.005], [-11.091, -12.97, 8.408], [-6.502, -4.324, 8.487], [-2.145, -4.307, 8.541], [-6.396, -8.741, 8.447], [-6.412, -12.907, 8.553], [-4.513, 0.024, 9.663], [-8.816, -8.895, 9.627], [-4.027, -8.15, 9.687], [-4.354, -4.06, 10.05], [-8.615, -4.707, 10.13], [-12.888, -12.85, 10.509], [-6.238, -10.756, 10.663], [-8.77, -10.913, 11.309], [-8.537, -2.327, 11.467], [-8.501, -7.186, 11.485], [-4.463, -6.304, 11.457], [-4.261, -1.791, 11.524], [-3.884, -9.94, 11.575], [-10.066, -4.74, 12.617], [-5.732, -12.72, 12.773], [-7.078, -8.154, 12.793], [-2.789, -0.857, 12.811], [-2.906, -6.148, 12.8], [-5.559, -9.206, 12.825], [-7.15, -2.972, 12.839], [-10.049, -6.944, 12.874], [-1.228, -1.533, 12.93], [-5.578, -7.386, 12.926], [-5.654, -2.109, 13.011], [-11.306, -10.768, 13.002], [-5.826, -3.841, 13.248], [-9.681, -10.893, 13.266], [-7.362, -10.93, 13.636], [-7.702, -0.665, 13.748], [-7.513, -5.745, 13.814], [-3.297, -3.057, 13.906], [-3.398, -8.293, 13.835], [-7.974, -8.321, 14.246], [-5.161, -11.884, 14.195], [-3.687, -0.571, 14.248], [-3.659, -5.836, 14.312], [-5.112, -4.871, 14.333], [-5.176, -10.053, 14.303], [-9.592, -7.671, 14.347], [-7.948, -3.104, 14.35], [-3.71, -10.97, 14.233], [-9.241, -9.486, 14.407], [-9.249, -12.337, 14.383], [-5.329, -1.178, 14.38], [-0.859, -2.256, 14.396], [-5.224, -6.63, 14.381], [-9.442, -4.002, 14.393], [-10.531, -12.728, 15.524], [-7.655, -9.332, 15.593], [-6.139, -4.94, 15.802], [-7.7, -12.526, 15.63], [-6.197, -10.096, 15.735], [-7.522, -4.053, 15.758], [-11.917, -11.847, 15.694], [-10.42, -7.446, 15.888], [-10.518, -9.128, 15.589], [-1.869, -2.237, 15.801], [-3.217, -4.848, 15.709], [-4.767, -12.714, 15.774], [-4.695, -2.291, 15.741], [-3.269, -1.352, 15.816], [-8.989, -4.94, 15.773], [-3.203, -6.593, 15.862], [-7.559, -7.601, 15.911], [-6.215, -11.804, 15.63], [-4.662, -7.517, 15.801], [-11.915, -10.059, 15.65], [-8.967, -6.604, 15.691], [-7.513, -2.293, 15.836], [-4.683, -3.972, 15.8], [-4.745, -9.183, 15.789], [-1.82, -3.993, 15.821], [-9.0, -1.417, 15.874], [-6.116, -1.425, 15.926], [-9.178, -10.033, 16.125], [-6.174, -6.692, 15.842], [-9.216, -11.756, 16.076], [-8.495, -4.02, 17.24], [-4.42, -1.435, 17.218], [-4.2, -11.892, 17.223], [-8.255, -9.025, 17.211], [-4.2, -6.683, 17.275], [-1.33, -3.027, 17.253], [-5.734, -0.236, 17.177], [-5.7, -11.07, 17.158], [-9.95, -8.58, 17.168], [-5.696, -5.845, 17.286], [-8.405, -2.268, 17.311], [-8.46, -12.647, 17.282], [-4.196, -10.119, 17.187], [-8.719, -7.349, 17.238], [-4.177, -4.93, 17.213], [-5.983, -8.324, 17.778], [-10.484, -5.669, 17.73], [-6.121, -3.27, 17.688], [-1.771, -0.605, 17.736], [-10.615, -10.893, 17.921], [-7.897, -4.753, 18.699], [-3.99, -2.395, 18.599], [-12.546, -12.737, 18.721], [-7.744, -9.954, 18.61], [-3.764, -7.498, 18.693], [-6.658, -5.958, 18.679], [-2.335, -2.922, 18.601], [-6.585, -0.286, 18.714], [-6.547, -11.221, 18.643], [-10.858, -8.354, 18.583], [-8.338, -6.464, 18.72], [-3.596, -4.108, 18.606], [-7.821, -1.523, 18.755], [-8.209, -11.663, 18.658], [-3.679, -9.253, 18.575], [-6.117, -6.414, 20.298], [-1.937, -4.108, 19.808], [-6.198, -1.501, 19.937], [-6.002, -11.586, 20.299], [-10.425, -9.341, 19.912], [-9.178, -5.054, 19.826], [-4.682, -2.179, 20.18], [-4.617, -12.534, 20.346], [-9.026, -10.262, 19.781], [-4.709, -7.341, 20.222], [-7.521, -7.459, 19.967], [-3.441, -4.844, 20.195], [-7.733, -2.278, 20.367], [-7.318, -12.631, 19.785], [-11.974, -10.077, 20.1], [-7.855, -4.015, 20.348], [-3.146, -1.409, 19.782], [-11.768, -11.78, 19.986], [-7.66, -9.166, 20.128], [-3.235, -6.525, 20.099], [-6.325, -4.695, 19.824], [-1.772, -2.362, 20.145], [-10.345, -12.77, 20.321], [-6.193, -9.936, 19.77], [-10.41, -7.6, 20.199], [-9.003, -6.706, 20.331], [-4.844, -3.86, 19.788], [-9.094, -1.313, 19.994], [-8.852, -11.961, 20.282], [-4.772, -9.054, 19.866], [-7.352, -6.665, 21.502], [-2.639, -3.908, 21.444], [-6.88, -1.296, 21.522], [-7.286, -11.899, 21.4], [-11.267, -9.116, 21.432], [-8.603, -5.419, 21.481], [-4.278, -3.409, 21.407], [-8.537, -0.777, 21.552], [-8.536, -10.715, 21.421], [-4.241, -8.476, 21.465], [-6.947, -4.96, 21.491], [-3.029, -2.173, 21.398], [-11.576, -12.543, 21.541], [-6.885, -10.181, 21.364], [-2.853, -7.398, 21.531], [-4.695, -10.91, 22.402], [-9.093, -8.305, 22.388], [-4.64, -5.816, 22.382], [-9.059, -3.101, 22.475], [-4.739, -0.468, 22.428], [-6.745, -7.55, 22.854], [-2.343, -4.769, 22.934], [-6.469, -2.246, 22.881], [-6.705, -12.662, 22.817], [-10.919, -9.935, 22.886], [-5.166, -8.351, 22.838], [-9.446, -5.53, 22.991], [-5.089, -3.368, 22.93], [-0.919, -0.676, 22.91], [-9.482, -10.837, 22.81], [-6.578, -9.302, 22.782], [-2.303, -6.523, 22.906], [-6.647, -4.047, 22.93], [-2.497, -1.434, 22.87], [-10.998, -11.696, 22.909]]}}, {"contact_face": "(110)", "contact_strains_percent": [1.1, -4.7], "area_angstrom2": 111.9, "formula": "As48B182In42Sc21", "electron_barrier_eV": -0.71, "hole_barrier_eV": 0.96, "interface_energy_J_per_m2": 1.64, "rough_electron_barriers_at_the_semiconductors_upper_and_lower_faces_from_the_field_in_its_middle_eV": [-0.57, -0.85], "k_mesh": [4, 2, 1], "largest_force_eV_per_angstrom": 0.111, "relaxation_settled": true, "thickest_mixed_layer_angstrom": 1.8, "contact_atoms": 203, "contact_atoms_over_3.6_angstrom_from_the_semiconductors": 125, "structure_from_the_learned_potential": {"lattice_angstrom": [[8.638, 0.0, 0.0], [0.0, 12.957, 0.0], [-0.353, -3.361, 37.079]], "species": ["Sc", "Sc", "Sc", "B", "B", "B", "B", "B", "B", "B", "B", "B", "B", "B", "B", "B", "B", "B", "B", "B", "B", "B", "B", "B", "B", "B", "B", "B", "B", "B", "B", "B", "B", "B", "B", "B", "B", "B", "B", "Sc", "Sc", "Sc", "B", "B", "B", "B", "B", "Sc", "As", "As", "As", "As", "As", "As", "In", "In", "In", "In", "In", "In", "As", "As", "As", "As", "As", "As", "In", "In", "In", "In", "In", "In", "As", "As", "As", "As", "As", "As", "In", "In", "In", "In", "In", "In", "As", "As", "As", "As", "As", "As", "In", "In", "In", "In", "In", "In", "As", "As", "As", "As", "As", "As", "In", "In", "In", "In", "In", "In", "As", "As", "As", "As", "As", "As", "In", "In", "In", "In", "In", "In", "As", "As", "As", "As", "As", "As", "In", "In", "In", "In", "In", "In", "Sc", "Sc", "As", "As", "As", "As", "As", "B", "As", "B", "B", "Sc", "Sc", "Sc", "B", "B", "B", "B", "B", "B", "B", "B", "B", "B", "B", "B", "B", "B", "B", "B", "B", "B", "B", "B", "B", "B", "B", "B", "B", "B", "B", "B", "B", "B", "Sc", "Sc", "B", "B", "B", "Sc", "B", "B", "B", "B", "B", "B", "B", "B", "B", "B", "B", "B", "B", "B", "B", "B", "B", "B", "B", "B", "B", "B", "B", "B", "B", "B", "B", "B", "B", "B", "B", "B", "B", "Sc", "Sc", "Sc", "B", "B", "B", "B", "B", "B", "B", "B", "B", "B", "B", "B", "B", "B", "B", "B", "B", "B", "B", "B", "B", "B", "B", "B", "B", "B", "B", "B", "B", "B", "B", "B", "B", "B", "B", "B", "Sc", "Sc", "Sc", "B", "B", "B", "B", "B", "B", "B", "B", "B", "B", "B", "B", "B", "B", "B", "B", "B", "B", "B", "B", "B", "B", "B", "B", "B", "B", "B", "B", "B", "B", "B", "B", "B", "B", "B", "B"], "cartesian_positions_angstrom": [[0.404, 2.166, -14.013], [5.908, 6.406, -13.717], [3.286, 11.234, -13.857], [8.063, 10.225, -14.01], [5.196, 1.625, -13.796], [2.152, 5.844, -13.724], [7.131, 11.648, -13.844], [4.169, 2.928, -13.743], [1.392, 7.402, -13.677], [7.333, 4.631, -13.135], [1.835, 0.013, -13.096], [2.044, 9.115, -13.402], [4.985, 8.495, -12.807], [2.598, 2.876, -12.927], [1.568, 4.318, -12.94], [8.397, 7.367, -13.094], [7.669, 0.163, -12.933], [5.596, 11.655, -12.886], [4.675, 0.216, -12.881], [6.75, 1.681, -12.914], [4.566, 4.396, -12.805], [7.82, 9.029, -12.78], [0.712, 10.167, -12.879], [3.566, 5.867, -12.707], [2.008, 1.429, -12.197], [0.851, 8.507, -12.307], [3.491, 9.17, -12.457], [8.696, 4.277, -12.226], [6.022, 4.32, -12.044], [7.923, 5.953, -12.215], [6.178, 0.191, -12.031], [0.486, 0.23, -12.089], [3.0, 4.313, -11.967], [3.25, 0.183, -12.076], [1.222, 11.614, -12.106], [4.976, 10.198, -12.085], [7.344, 3.184, -12.256], [6.349, 9.047, -11.878], [3.948, 7.362, -11.84], [4.74, 2.323, -11.461], [7.494, 11.114, -11.413], [1.459, 6.206, -11.432], [2.658, 11.742, -11.1], [3.538, 10.348, -11.092], [5.586, 7.46, -11.342], [6.597, 6.097, -11.228], [0.992, 12.296, -10.575], [8.75, 2.132, -10.541], [2.432, 8.548, -10.611], [2.571, 0.696, -10.122], [2.412, 4.018, -9.967], [6.411, 0.524, -9.981], [6.323, 4.5, -9.949], [6.506, 8.842, -9.841], [0.215, 8.388, -8.618], [8.539, 12.406, -8.538], [4.466, 13.16, -8.237], [4.278, 4.58, -8.257], [0.011, 4.27, -8.436], [4.251, 8.919, -8.501], [4.339, 2.366, -6.801], [4.304, 6.758, -6.869], [4.3, 10.956, -6.862], [0.034, 1.905, -7.106], [0.014, 6.376, -6.898], [-0.013, 10.468, -6.851], [6.478, 10.797, -5.344], [6.478, 2.16, -5.344], [6.478, 6.478, -5.344], [2.16, 10.797, -5.344], [2.16, 2.16, -5.344], [2.16, 6.478, -5.344], [6.478, 0.0, -3.818], [6.478, 4.319, -3.818], [6.478, 8.638, -3.818], [2.16, 0.0, -3.818], [2.16, 4.319, -3.818], [2.16, 8.638, -3.818], [0.0, 8.638, -2.29], [0.0, 0.0, -2.29], [0.0, 4.319, -2.29], [4.319, 8.638, -2.29], [4.319, 0.0, -2.29], [4.319, 4.319, -2.29], [0.0, 10.797, -0.764], [0.0, 2.16, -0.764], [0.0, 6.478, -0.764], [4.319, 10.797, -0.764], [4.319, 2.16, -0.764], [4.319, 6.478, -0.764], [2.16, 6.478, 0.764], [2.16, 10.797, 0.764], [2.16, 2.16, 0.764], [6.478, 6.478, 0.764], [6.478, 10.797, 0.764], [6.478, 2.16, 0.764], [2.16, 8.638, 2.29], [2.16, 0.0, 2.29], [2.16, 4.319, 2.29], [6.478, 8.638, 2.29], [6.478, 0.0, 2.29], [6.478, 4.319, 2.29], [4.319, 4.319, 3.818], [4.319, 8.638, 3.818], [4.319, 0.0, 3.818], [0.0, 4.319, 3.818], [0.0, 8.638, 3.818], [0.0, 0.0, 3.818], [4.319, 6.478, 5.344], [4.319, 10.797, 5.344], [4.319, 2.16, 5.344], [0.0, 6.478, 5.344], [0.0, 10.797, 5.344], [0.0, 2.16, 5.344], [6.499, 2.187, 6.858], [6.498, 6.483, 6.89], [6.442, 10.69, 6.835], [2.144, 2.077, 6.828], [2.174, 6.569, 6.839], [2.17, 10.87, 6.865], [2.317, 8.725, 8.324], [5.884, 12.932, 8.239], [2.413, 4.285, 8.216], [2.074, 0.022, 8.56], [6.789, 4.363, 8.607], [6.416, 8.612, 8.614], [8.194, 12.607, 9.309], [0.159, 8.946, 9.819], [4.438, 3.621, 9.756], [9.196, 4.223, 10.023], [4.146, 8.828, 10.374], [4.76, 0.939, 10.559], [6.506, 6.549, 10.576], [1.713, 0.394, 11.291], [1.364, 10.641, 11.49], [4.285, 5.513, 11.574], [7.36, 1.023, 11.595], [0.719, 6.672, 11.184], [4.926, 11.058, 12.017], [3.818, -0.174, 12.352], [1.346, 2.956, 12.359], [6.791, 8.153, 12.539], [7.744, 6.781, 12.53], [5.653, 3.292, 13.006], [3.125, 7.477, 12.951], [7.722, 11.435, 12.561], [7.257, 5.259, 13.329], [4.157, 1.121, 13.552], [2.63, -0.102, 13.61], [1.429, 1.214, 13.689], [4.392, 9.664, 13.594], [1.204, 10.175, 13.538], [6.978, 9.405, 13.672], [4.361, 5.412, 13.61], [7.286, 0.799, 13.683], [5.873, 10.921, 13.875], [3.24, 2.622, 13.659], [5.495, 8.276, 13.67], [0.715, 6.948, 13.292], [8.161, 3.799, 13.437], [1.534, 5.628, 13.927], [2.796, 9.663, 14.187], [5.877, 5.303, 14.354], [1.196, 8.464, 14.144], [3.813, 3.988, 14.522], [8.686, 5.191, 14.373], [6.405, -0.456, 14.528], [5.657, 1.149, 14.378], [2.156, 11.297, 14.47], [2.952, 5.478, 14.598], [0.048, 1.238, 14.635], [8.502, 9.547, 14.519], [5.003, 6.843, 14.611], [7.545, 2.482, 14.385], [2.818, 1.292, 14.663], [5.691, 9.532, 14.792], [4.2, 12.123, 15.459], [1.45, 3.312, 15.206], [0.451, 11.206, 14.874], [6.148, 2.524, 15.412], [3.349, 7.034, 15.342], [7.414, 7.274, 14.849], [8.078, -0.367, 14.938], [2.411, 8.442, 15.424], [5.332, 4.011, 15.457], [2.676, 1.276, 16.343], [5.966, 9.463, 16.418], [0.156, 5.284, 16.133], [5.645, 0.998, 16.167], [8.746, 10.082, 16.253], [3.013, 5.693, 16.405], [-0.122, 0.797, 16.331], [2.996, 10.023, 15.946], [5.849, 5.715, 16.03], [7.716, 2.468, 16.18], [1.734, 11.223, 16.209], [4.602, 6.897, 16.456], [6.758, -0.399, 16.266], [0.693, 8.414, 15.902], [3.824, 4.001, 16.313], [7.088, 1.085, 17.146], [1.621, 9.566, 16.929], [4.49, 5.336, 17.192], [2.401, -0.344, 17.098], [5.02, 8.367, 17.376], [8.002, 4.026, 17.063], [3.487, 2.552, 17.236], [6.091, 11.16, 17.127], [0.205, 6.901, 16.84], [1.264, 0.893, 17.315], [4.423, 10.046, 16.977], [7.304, 5.718, 16.873], [4.24, 0.982, 17.068], [7.347, 9.927, 17.256], [1.51, 5.74, 17.22], [-0.102, 11.874, 18.134], [3.015, 7.416, 18.278], [5.785, 3.199, 17.865], [3.796, -0.295, 18.23], [6.734, 8.362, 17.87], [0.972, 4.052, 17.637], [1.842, 2.546, 17.672], [4.718, 11.224, 18.234], [7.636, 6.892, 18.115], [7.244, 1.112, 18.84], [1.477, 9.687, 18.658], [4.327, 5.36, 18.885], [1.479, 1.402, 19.001], [4.263, 9.538, 18.713], [7.089, 5.257, 18.609], [4.351, 1.348, 18.759], [7.182, 9.693, 18.97], [1.329, 5.254, 18.898], [3.102, 2.558, 18.973], [6.267, 11.229, 18.935], [0.686, 6.87, 18.585], [2.162, -0.268, 18.802], [5.423, 8.282, 19.049], [8.295, 4.041, 18.828], [2.963, 0.982, 19.763], [5.663, 9.851, 19.812], [-0.219, 5.72, 19.605], [6.624, -0.263, 19.762], [1.121, 8.257, 19.601], [3.756, 3.948, 19.912], [7.584, 2.632, 19.642], [1.862, 11.163, 19.602], [4.977, 6.771, 19.886], [5.77, 1.354, 19.67], [0.018, 9.654, 19.718], [2.805, 5.388, 19.694], [8.692, 1.335, 19.889], [2.879, 9.606, 19.646], [5.788, 5.18, 19.706], [4.318, 11.89, 20.796], [7.147, 7.755, 20.754], [1.6, 3.102, 20.824], [8.193, -0.315, 20.488], [2.504, 8.227, 20.661], [5.322, 3.927, 20.906], [6.279, 2.542, 20.925], [0.424, 11.178, 20.542], [3.365, 6.784, 20.666], [2.829, 1.014, 21.477], [5.738, 9.832, 21.506], [-0.154, 5.668, 21.383], [5.629, 0.987, 21.392], [8.645, 9.731, 21.477], [2.886, 5.197, 21.409], [-0.077, 0.948, 21.588], [2.965, 9.756, 21.427], [5.886, 5.474, 21.478], [7.958, 2.568, 21.326], [1.938, 11.168, 21.416], [4.782, 6.81, 21.659], [6.835, -0.268, 21.544], [0.982, 8.251, 21.435], [3.817, 3.797, 21.676], [7.016, 1.398, 22.251], [1.495, 9.703, 22.314], [4.485, 5.183, 22.464], [2.384, -0.436, 22.352], [5.256, 8.301, 22.404], [8.443, 4.068, 22.168], [3.311, 2.423, 22.508], [6.346, 11.275, 22.389], [0.696, 6.846, 22.402], [1.351, 1.005, 22.408], [4.3, 9.773, 22.416], [7.199, 5.268, 22.517], [4.272, 0.965, 22.411], [7.252, 9.764, 22.366], [1.348, 5.198, 22.088]]}, "structure_relaxed_in_r2scan": {"lattice_angstrom": [[8.638, 0.0, 0.0], [0.0, 12.957, 0.0], [-0.332, -3.143, 37.067]], "species": ["Sc", "Sc", "Sc", "B", "B", "B", "B", "B", "B", "B", "B", "B", "B", "B", "B", "B", "B", "B", "B", "B", "B", "B", "B", "B", "B", "B", "B", "B", "B", "B", "B", "B", "B", "B", "B", "B", "B", "B", "B", "Sc", "Sc", "Sc", "B", "B", "B", "B", "B", "Sc", "As", "As", "As", "As", "As", "As", "In", "In", "In", "In", "In", "In", "As", "As", "As", "As", "As", "As", "In", "In", "In", "In", "In", "In", "As", "As", "As", "As", "As", "As", "In", "In", "In", "In", "In", "In", "As", "As", "As", "As", "As", "As", "In", "In", "In", "In", "In", "In", "As", "As", "As", "As", "As", "As", "In", "In", "In", "In", "In", "In", "As", "As", "As", "As", "As", "As", "In", "In", "In", "In", "In", "In", "As", "As", "As", "As", "As", "As", "In", "In", "In", "In", "In", "In", "Sc", "Sc", "As", "As", "As", "As", "As", "B", "As", "B", "B", "Sc", "Sc", "Sc", "B", "B", "B", "B", "B", "B", "B", "B", "B", "B", "B", "B", "B", "B", "B", "B", "B", "B", "B", "B", "B", "B", "B", "B", "B", "B", "B", "B", "B", "B", "Sc", "Sc", "B", "B", "B", "Sc", "B", "B", "B", "B", "B", "B", "B", "B", "B", "B", "B", "B", "B", "B", "B", "B", "B", "B", "B", "B", "B", "B", "B", "B", "B", "B", "B", "B", "B", "B", "B", "B", "B", "Sc", "Sc", "Sc", "B", "B", "B", "B", "B", "B", "B", "B", "B", "B", "B", "B", "B", "B", "B", "B", "B", "B", "B", "B", "B", "B", "B", "B", "B", "B", "B", "B", "B", "B", "B", "B", "B", "B", "B", "B", "Sc", "Sc", "Sc", "B", "B", "B", "B", "B", "B", "B", "B", "B", "B", "B", "B", "B", "B", "B", "B", "B", "B", "B", "B", "B", "B", "B", "B", "B", "B", "B", "B", "B", "B", "B", "B", "B", "B", "B", "B"], "cartesian_positions_angstrom": [[0.423, 1.972, -13.896], [5.967, 6.282, -13.674], [3.27, 11.002, -13.753], [8.055, 10.056, -13.92], [5.209, 1.419, -13.735], [2.179, 5.655, -13.686], [7.118, 11.457, -13.788], [4.21, 2.725, -13.73], [1.401, 7.21, -13.621], [7.36, 4.443, -13.075], [1.821, -0.162, -13.031], [2.048, 8.872, -13.285], [4.975, 8.328, -12.82], [2.658, 2.707, -12.895], [1.62, 4.138, -12.895], [8.421, 7.164, -13.045], [7.662, -0.042, -12.862], [5.57, 11.426, -12.83], [4.669, 0.002, -12.82], [6.765, 1.48, -12.865], [4.615, 4.171, -12.78], [7.78, 8.806, -12.776], [0.737, 9.981, -12.851], [3.649, 5.668, -12.748], [2.093, 1.273, -12.158], [0.791, 8.342, -12.226], [3.48, 8.899, -12.303], [8.734, 4.069, -12.207], [6.058, 4.059, -12.003], [8.007, 5.752, -12.16], [6.161, 0.006, -11.98], [0.452, -0.01, -12.0], [3.057, 4.135, -11.942], [3.254, -0.026, -12.014], [1.217, 11.415, -12.052], [4.926, 9.947, -12.043], [7.408, 2.97, -12.24], [6.332, 8.839, -11.851], [4.062, 7.105, -11.92], [4.701, 2.104, -11.42], [7.518, 10.878, -11.373], [1.615, 6.096, -11.418], [2.629, 11.522, -11.028], [3.436, 10.041, -10.861], [5.594, 7.184, -11.279], [6.682, 5.891, -11.177], [0.947, 12.127, -10.529], [8.84, 1.846, -10.476], [2.015, 8.472, -10.401], [2.552, 0.504, -10.073], [2.443, 3.892, -9.938], [6.408, 0.358, -9.936], [6.338, 4.327, -9.895], [6.531, 8.49, -9.829], [0.188, 8.434, -8.497], [8.524, 12.319, -8.52], [4.452, 13.169, -8.204], [4.273, 4.685, -8.264], [0.01, 4.203, -8.45], [4.279, 9.156, -8.763], [4.335, 2.413, -6.807], [4.293, 6.898, -6.908], [4.313, 10.948, -6.835], [0.034, 1.855, -7.058], [0.017, 6.327, -6.896], [-0.019, 10.462, -6.769], [6.478, 10.797, -5.344], [6.478, 2.16, -5.344], [6.478, 6.478, -5.344], [2.16, 10.797, -5.344], [2.16, 2.16, -5.344], [2.16, 6.478, -5.344], [6.478, 0.0, -3.818], [6.478, 4.319, -3.818], [6.478, 8.638, -3.818], [2.16, 0.0, -3.818], [2.16, 4.319, -3.818], [2.16, 8.638, -3.818], [0.0, 8.638, -2.29], [0.0, 0.0, -2.29], [0.0, 4.319, -2.29], [4.319, 8.638, -2.29], [4.319, 0.0, -2.29], [4.319, 4.319, -2.29], [0.0, 10.797, -0.764], [0.0, 2.16, -0.764], [0.0, 6.478, -0.764], [4.319, 10.797, -0.764], [4.319, 2.16, -0.764], [4.319, 6.478, -0.764], [2.16, 6.478, 0.764], [2.16, 10.797, 0.764], [2.16, 2.16, 0.764], [6.478, 6.478, 0.764], [6.478, 10.797, 0.764], [6.478, 2.16, 0.764], [2.16, 8.638, 2.29], [2.16, 0.0, 2.29], [2.16, 4.319, 2.29], [6.478, 8.638, 2.29], [6.478, 0.0, 2.29], [6.478, 4.319, 2.29], [4.319, 4.319, 3.818], [4.319, 8.638, 3.818], [4.319, 0.0, 3.818], [0.0, 4.319, 3.818], [0.0, 8.638, 3.818], [0.0, 0.0, 3.818], [4.319, 6.478, 5.344], [4.319, 10.797, 5.344], [4.319, 2.16, 5.344], [0.0, 6.478, 5.344], [0.0, 10.797, 5.344], [0.0, 2.16, 5.344], [6.513, 2.155, 6.899], [6.509, 6.482, 6.93], [6.444, 10.729, 6.858], [2.133, 2.082, 6.874], [2.167, 6.571, 6.864], [2.16, 10.897, 6.896], [2.373, 8.733, 8.319], [5.914, 12.929, 8.255], [2.323, 4.302, 8.258], [2.019, 0.033, 8.544], [6.765, 4.344, 8.611], [6.44, 8.619, 8.624], [8.117, 12.401, 9.511], [0.213, 8.898, 9.82], [4.382, 3.576, 9.738], [9.158, 4.103, 10.164], [4.196, 8.791, 10.436], [4.754, 0.938, 10.568], [6.583, 6.504, 10.613], [1.785, 0.271, 11.262], [1.412, 10.514, 11.532], [4.398, 5.441, 11.6], [7.318, 1.175, 11.609], [0.727, 6.616, 11.222], [5.036, 11.054, 12.011], [3.868, -0.23, 12.324], [1.543, 2.834, 12.41], [6.844, 8.092, 12.601], [7.773, 6.733, 12.654], [5.779, 3.254, 13.029], [3.155, 7.461, 12.93], [7.845, 11.58, 12.676], [7.338, 5.211, 13.389], [4.185, 1.041, 13.57], [2.696, -0.196, 13.594], [1.423, 0.976, 13.596], [4.465, 9.67, 13.606], [1.264, 10.108, 13.586], [7.043, 9.396, 13.69], [4.451, 5.358, 13.617], [7.19, 0.918, 13.672], [5.931, 10.909, 13.893], [3.349, 2.603, 13.678], [5.509, 8.27, 13.748], [0.772, 6.921, 13.369], [8.312, 3.805, 13.554], [1.643, 5.628, 13.874], [2.873, 9.647, 14.239], [5.945, 5.296, 14.395], [1.234, 8.426, 14.209], [3.878, 3.961, 14.531], [8.801, 5.233, 14.45], [6.463, -0.474, 14.532], [5.63, 1.071, 14.445], [2.206, 11.25, 14.525], [3.027, 5.457, 14.606], [0.07, 1.07, 14.492], [8.563, 9.505, 14.581], [5.039, 6.795, 14.634], [7.75, 2.485, 14.515], [2.822, 1.233, 14.623], [5.782, 9.513, 14.829], [4.256, 12.152, 15.532], [1.475, 3.159, 15.228], [0.486, 11.151, 14.963], [6.194, 2.524, 15.329], [3.405, 7.02, 15.365], [7.395, 7.362, 14.973], [8.111, -0.433, 15.077], [2.469, 8.414, 15.454], [5.387, 3.98, 15.433], [2.779, 1.188, 16.326], [6.02, 9.467, 16.454], [0.195, 5.262, 16.196], [5.74, 1.076, 16.238], [8.804, 10.013, 16.303], [3.062, 5.698, 16.425], [-0.069, 0.916, 16.27], [3.035, 10.0, 15.981], [5.881, 5.66, 16.087], [7.615, 2.509, 16.32], [1.742, 11.174, 16.263], [4.653, 6.89, 16.476], [6.79, -0.393, 16.3], [0.77, 8.369, 15.96], [3.867, 4.03, 16.298], [7.176, 1.059, 17.214], [1.685, 9.531, 16.986], [4.507, 5.353, 17.242], [2.322, -0.377, 17.119], [5.083, 8.356, 17.41], [7.981, 4.037, 17.153], [3.456, 2.596, 17.166], [6.194, 11.167, 17.158], [0.269, 6.884, 16.897], [1.299, 0.986, 17.228], [4.447, 10.002, 17.008], [7.325, 5.692, 16.934], [4.349, 1.105, 17.105], [7.416, 9.897, 17.264], [1.553, 5.711, 17.242], [-0.024, 11.942, 18.112], [3.03, 7.472, 18.236], [5.728, 3.171, 17.862], [3.829, -0.275, 18.093], [6.778, 8.377, 17.934], [0.988, 4.055, 17.667], [1.866, 2.575, 17.759], [4.759, 11.276, 18.112], [7.664, 6.902, 18.142], [7.277, 1.109, 18.897], [1.59, 9.638, 18.737], [4.335, 5.383, 18.92], [1.472, 1.315, 18.975], [4.364, 9.628, 18.782], [7.124, 5.25, 18.649], [4.386, 1.278, 18.828], [7.291, 9.782, 18.967], [1.361, 5.244, 18.934], [3.223, 2.577, 18.944], [6.227, 11.238, 18.995], [0.698, 6.863, 18.649], [2.261, -0.312, 18.856], [5.424, 8.258, 19.096], [8.344, 4.047, 18.893], [2.966, 1.021, 19.784], [5.813, 9.758, 19.876], [-0.174, 5.699, 19.642], [6.656, -0.275, 19.818], [1.087, 8.247, 19.663], [3.852, 3.932, 19.863], [7.663, 2.635, 19.698], [1.911, 11.158, 19.648], [5.031, 6.76, 19.932], [5.797, 1.314, 19.722], [0.1, 9.724, 19.735], [2.835, 5.358, 19.738], [8.724, 1.28, 19.895], [3.005, 9.719, 19.726], [5.811, 5.172, 19.709], [4.356, 11.917, 20.809], [7.205, 7.77, 20.797], [1.611, 3.149, 20.73], [8.228, -0.31, 20.553], [2.549, 8.259, 20.636], [5.358, 3.934, 20.904], [6.324, 2.55, 20.94], [0.476, 11.203, 20.6], [3.39, 6.793, 20.633], [2.878, 1.024, 21.486], [5.815, 9.786, 21.562], [-0.07, 5.644, 21.394], [5.666, 1.015, 21.442], [8.703, 9.752, 21.521], [2.921, 5.282, 21.475], [-0.024, 0.98, 21.623], [3.014, 9.756, 21.486], [5.914, 5.501, 21.463], [7.983, 2.6, 21.399], [1.972, 11.176, 21.47], [4.763, 6.811, 21.684], [6.863, -0.257, 21.596], [1.05, 8.258, 21.478], [3.835, 3.822, 21.646], [7.049, 1.419, 22.299], [1.544, 9.712, 22.382], [4.518, 5.197, 22.449], [2.428, -0.412, 22.37], [5.266, 8.288, 22.45], [8.467, 4.089, 22.217], [3.318, 2.447, 22.474], [6.37, 11.269, 22.425], [0.699, 6.865, 22.43], [1.407, 1.054, 22.431], [4.352, 9.78, 22.459], [7.224, 5.343, 22.494], [4.316, 1.007, 22.434], [7.316, 9.784, 22.426], [1.406, 5.243, 22.165]]}}], "notes_on_the_results": {"notes": ["in cells 1 and 2 the two interfaces together are rich in the semiconductor's anions, as the search could choose among a face's endings and add atoms; a real contact with fewer to draw on could have another barrier", "at electron barriers under 0.11 eV the Fermi level is inside r²SCAN's own conduction band, whose electrons may hold the barrier up", "in all of its cells the two crystals have mixed, so the interface isn't abrupt: the barrier there is that of the mixed layer found, and not of the contact's own crystal and face, and the interface energy includes the heat of that reaction, as far as this thin cell and short search let it go", "the search could add or remove atoms at the chemical potentials given, as if from a reservoir, and the interface energy includes what that gained; had the two crystals been their only source, with pure elements left over, the same cells would give 2.34 J/m², or less if those elements reacted in turn"]}, "run_times": ["structure search with the learned potential PET-MAD, 2 runs (293 to 317 atoms): 2,202 to 2,373 s each on 16 vCPUs (AMD EPYC).", "r²SCAN relaxation in our DFT code, 2 runs (293 to 317 atoms): 381 to 786 s each on 60 vCPUs (Intel Xeon).", "r²SCAN single point in our DFT code (317 atoms): 1,401 s on 60 vCPUs (Intel Xeon).", "r²SCAN single point in our DFT code (293 atoms): 133 s on 60 vCPUs (AMD EPYC)."]}